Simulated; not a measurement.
{"formula": "CaF2", "space_group": "Fm-3m", "property": "a dopant's or impurity's charge states, levels and formation energy", "of": {"defect": "interstitial Cu"}, "series": ["Guests between the atoms in CaF2 (Fm-3m)", "Cu between the atoms in different crystals"], "results": {"r²SCAN": {"method": {"name": "r²SCAN supercell at one k-point, searched from several starting structures in PBEsol, corrected for its size, and set against HSE06's band edges", "program": "VASP 6.6.1 for the supercells and the alignment of the band edges, and our DFT code for the host's permittivities, gap in HSE06 and competing phases, with our own scripts for the search, the relaxations and the size correction", "known_error": "As it's run here, against 10 measured levels of interstitials (all in Si or Ge), this method was 0.08 eV off on average, or 7% of the gap (18% at worst), where guessing mid-gap is 27% off. Any that it didn't find in the gap (2) count as at its edge. That passed our mark. The tests of the method as it's run here weren't blind: the calculation, and our rules for which values count, were refined after results on those cases had been seen, though nothing was fitted to them. Formation energies were checked only for 8 interstitial 3d metals in Si, and were 0.43 eV (16%) from measured ones on average, and mostly too low.", "formation_energies": "They are VASP's, and aren't shifted to our DFT code's, since no repeat in that code gave one. Only one of the host's elements is set by our DFT code's formation energy of the host. VASP's PAW files here are lighter, and on 247 binary compounds such files' formation energies differed from our DFT code's by 2% on average, but by up to 0.6 eV an ion in oxides."}, "values": {"stable_charges": null, "transition_levels": null, "formation_energy_with_fermi_level_at_valence_band_top_eV": null, "formation_energy_with_fermi_level_in_mid_gap_eV": null}}, "HSE06": {"method": {"name": "HSE06 supercell at one k-point, with the atoms relaxed from where r²SCAN left them after a search in PBEsol, and corrected for its size", "program": "Our DFT code, after the semilocal runs in VASP 6.6.1, with our own scripts for the search, the relaxations and the size correction", "known_error": "As it's run here, against 9 measured levels of interstitials (all in Si or Ge), this method was 0.13 eV off on average, or 12% of the gap (28% at worst), where guessing mid-gap is 26% off. Any that it didn't find in the gap (2) count as at its edge. That missed our pass mark, since it lacked over a fifth of the levels. It gave no value for 1 more. The tests of the method as it's run here weren't blind: the calculation, and our rules for which values count, were refined after results on those cases had been seen, though nothing was fitted to them."}, "values": {"stable_charges": null, "transition_levels": null}}, "DD-RSH-CAM": {"method": {"name": "DD-RSH-CAM supercell at one k-point, with the atoms relaxed from where r²SCAN left them after a search in PBEsol, and corrected for its size", "program": "Our DFT code, after the semilocal runs in VASP 6.6.1, with our own scripts for the search, the relaxations and the size correction", "known_error": "As it's run here, against 9 measured levels of interstitials (all in Si or Ge), this method was 0.23 eV off on average, or 20% of the gap (54% at worst), and mostly too high, where guessing mid-gap is 26% off. Any that it didn't find in the gap (2) count as at its edge. That missed our pass mark, since it lacked over a fifth of the levels. It gave no value for 1 more. The tests of the method as it's run here weren't blind: the calculation, and our rules for which values count, were refined after results on those cases had been seen, though nothing was fitted to them."}, "values": {"stable_charges": null, "transition_levels": null}}}, "agreement": "No functional gave this defect settled charges or levels, so there are none to compare.", "explaining_quantities": {"about": "These are for the first supercell, and the charges that came out stable, except those whose energy is only an estimate. Each functional relaxes from the last one's structure, and stops once it's predicted to gain under 8 meV more (16 in r²SCAN, after its first step), so distances may be a few hundredths of an Å off its own minimum, or still the last one's. One k-point can split bonds that should be equal, by as much as 6% for a soft centre in a narrow gap, and so a splitting of that size doesn't show a real distortion. A guest's move off its site may be false too. Orbitals are Kohn–Sham ones at the supercell's one k-point, which misses the band edges, and count from that functional's own valence-band top with no correction for the cell's charge, so they aren't transition levels. The nearest atoms needn't all be bonded.", "host_band_edges_on_r²SCAN's_structure_with_the_mean_potentials_aligned": {"r²SCAN": {"valence_band_top_eV": 0.0, "conduction_band_bottom_eV": 8.04}, "HSE06": {"valence_band_top_eV": -1.04, "conduction_band_bottom_eV": 8.41}}, "r²SCAN": {"moments_and_shares": "within VASP's atomic spheres", "by_charge": {"+2": {"is_settled": false, "nearest_atoms_Å": {"F": [1.98, 1.98, 1.99, 1.99, 2.37, 2.38, 2.38, 2.39]}, "largest_move_of_a_host_atom_Å": 0.39, "the_cell's_moment_μB": 1, "moment_on_the_guest_μB": 0.74, "highest_filled_orbital": {"eV": 0.7, "percent_on_the_guest": 71}, "lowest_empty_orbital": {"eV": 2.08, "percent_on_the_guest": 77}}, "+1": {"is_settled": false, "nearest_atoms_Å": {"F": [2.28, 2.28, 2.28, 2.28, 2.31, 2.31, 2.31, 2.32], "Ca": [2.82, 2.84, 2.84, 2.84]}, "largest_move_of_a_host_atom_Å": 0.13, "the_cell's_moment_μB": 0, "highest_filled_orbital": {"eV": 3.35, "percent_on_the_guest": 93}, "lowest_empty_orbital": {"eV": 7.22, "percent_on_the_guest": 50}}, "0": {"is_settled": false, "no_atom_moved_in_this_functional": true, "nearest_atoms_Å": {"F": [2.43, 2.44, 2.44, 2.44, 2.47, 2.47, 2.47, 2.48], "Ca": [2.78, 2.79, 2.79, 2.79]}, "largest_move_of_a_host_atom_Å": 0.1, "the_cell's_moment_μB": 1, "moment_on_the_guest_μB": 0.35, "highest_filled_orbital": {"eV": 5.82, "percent_on_the_guest": 53}, "lowest_empty_orbital": {"eV": 6.75, "percent_on_the_guest": 51}}, "-1": {"is_settled": false, "no_atom_moved_in_this_functional": true, "nearest_atoms_Å": {"F": [2.56, 2.56, 2.56, 2.56, 2.57, 2.57, 2.58, 2.58], "Ca": [2.71, 2.71, 2.71, 2.71]}, "largest_move_of_a_host_atom_Å": 0.22, "the_cell's_moment_μB": 0, "highest_filled_orbital": {"eV": 5.75, "percent_on_the_guest": 53}, "lowest_empty_orbital": {"eV": 8.71, "percent_on_the_guest": 3}}}}, "HSE06": {"moments_and_shares": "Hirshfeld's and Voronoi's, in our DFT code", "by_charge": {"+2": {"is_settled": false, "nearest_atoms_Å": {"F": [1.97, 1.97, 1.98, 1.98, 2.38, 2.38, 2.39, 2.39]}, "largest_move_of_a_host_atom_Å": 0.4, "the_cell's_moment_μB": 1, "moment_on_the_guest_μB": 0.81, "highest_filled_orbital": {"eV": 0.13, "percent_on_the_guest": 41}, "lowest_empty_orbital": {"eV": 4.79, "percent_on_the_guest": 79}}, "+1": {"is_settled": false, "nearest_atoms_Å": {"F": [2.29, 2.29, 2.29, 2.29, 2.31, 2.31, 2.31, 2.31], "Ca": [2.84, 2.85, 2.86, 2.86]}, "largest_move_of_a_host_atom_Å": 0.14, "the_cell's_moment_μB": 0, "highest_filled_orbital": {"eV": 2.98, "percent_on_the_guest": 88}, "lowest_empty_orbital": {"eV": 8.99, "percent_on_the_guest": 35}}, "0": {"is_settled": false, "no_atom_moved_in_this_functional": true, "nearest_atoms_Å": {"F": [2.43, 2.44, 2.44, 2.44, 2.47, 2.47, 2.47, 2.48], "Ca": [2.78, 2.79, 2.79, 2.79]}, "largest_move_of_a_host_atom_Å": 0.1, "the_cell's_moment_μB": 1, "moment_on_the_guest_μB": 0.41, "highest_filled_orbital": {"eV": 6.66, "percent_on_the_guest": 45}, "lowest_empty_orbital": {"eV": 8.36, "percent_on_the_guest": 42}}, "-1": {"is_settled": false, "no_atom_moved_in_this_functional": true, "nearest_atoms_Å": {"F": [2.56, 2.56, 2.56, 2.56, 2.57, 2.57, 2.58, 2.58], "Ca": [2.71, 2.71, 2.71, 2.71]}, "largest_move_of_a_host_atom_Å": 0.22, "the_cell's_moment_μB": 0, "highest_filled_orbital": {"eV": 6.65, "percent_on_the_guest": 47}, "lowest_empty_orbital": {"eV": 10.14, "percent_on_the_guest": 2}}}}, "DD-RSH-CAM": {"moments_and_shares": "Hirshfeld's and Voronoi's, in our DFT code", "by_charge": {"+2": {"is_settled": false, "nearest_atoms_Å": {"F": [1.95, 1.95, 1.95, 1.95, 2.37, 2.37, 2.38, 2.38]}, "largest_move_of_a_host_atom_Å": 0.43, "the_cell's_moment_μB": 1, "moment_on_the_guest_μB": 0.91, "highest_filled_orbital": {"eV": -0.14, "percent_on_the_guest": 14}, "lowest_empty_orbital": {"eV": 13.05, "percent_on_the_guest": 83}}, "+1": {"is_settled": false, "nearest_atoms_Å": {"F": [2.27, 2.27, 2.28, 2.28, 2.3, 2.3, 2.3, 2.3], "Ca": [2.84]}, "largest_move_of_a_host_atom_Å": 0.14, "the_cell's_moment_μB": 0, "highest_filled_orbital": {"eV": 2.46, "percent_on_the_guest": 84}, "lowest_empty_orbital": {"eV": 13.44, "percent_on_the_guest": 22}}, "0": {"is_settled": false, "nearest_atoms_Å": {"F": [2.44, 2.44, 2.44, 2.45, 2.47, 2.48, 2.48, 2.48], "Ca": [2.79, 2.8, 2.8, 2.81]}, "largest_move_of_a_host_atom_Å": 0.11, "the_cell's_moment_μB": 1, "moment_on_the_guest_μB": 0.43, "highest_filled_orbital": {"eV": 8.69, "percent_on_the_guest": 48}, "lowest_empty_orbital": {"eV": 12.78, "percent_on_the_guest": 40}}, "-1": {"is_settled": false, "nearest_atoms_Å": {"F": [2.58, 2.58, 2.59, 2.59, 2.6, 2.6, 2.6, 2.6], "Ca": [2.72, 2.72, 2.72, 2.73]}, "largest_move_of_a_host_atom_Å": 0.24, "the_cell's_moment_μB": 0, "highest_filled_orbital": {"eV": 8.63, "percent_on_the_guest": 49}, "lowest_empty_orbital": {"eV": 14.06, "percent_on_the_guest": 2}}}}}, "structure": {"host": {"relaxed_in": "r²SCAN", "relaxed_by": "our DFT code", "cell": {"a": 5.438}, "sites": [["Ca", "4a", 0, 0, 0], ["F", "8c", 0.25, 0.25, 0.25]], "starting_structure": "a measured one from the Crystallography Open Database"}, "defect_in_r²SCAN": {"supercell_vectors_Å": [[-2.719, 5.438, 8.157], [8.157, 5.438, 2.719], [-8.157, 5.438, -2.719]], "the_16_nearest_atoms_from_the_guest_by_charge_Å": {"+2, not settled": [["F", 1.11, -1.21, -1.1], ["F", -1.11, 1.21, 1.1], ["F", 1.12, 1.21, -1.11], ["F", -1.12, -1.21, 1.11], ["F", 1.39, 1.32, 1.39], ["F", -1.4, -1.32, -1.4], ["F", 1.4, -1.34, 1.4], ["F", -1.4, 1.34, -1.4], ["Ca", 0.09, -0.01, 2.89], ["Ca", -0.09, 0.0, -2.89], ["Ca", 2.91, 0.0, 0.11], ["Ca", -2.91, 0.0, -0.11], ["Ca", -0.01, 2.95, 0.0], ["Ca", 0.0, -2.95, 0.0], ["F", 1.36, -1.37, -3.99], ["F", -1.36, 1.37, 3.99]], "+1, not settled": [["F", 1.33, 1.32, -1.29], ["F", 1.33, -1.33, -1.29], ["F", -1.32, 1.32, -1.3], ["F", -1.32, -1.33, -1.3], ["F", -1.33, -1.33, 1.35], ["F", 1.32, 1.32, 1.36], ["F", -1.33, 1.33, 1.35], ["F", 1.33, -1.33, 1.36], ["Ca", 0.01, 0.0, -2.82], ["Ca", -2.84, 0.0, 0.03], ["Ca", 2.84, 0.0, 0.04], ["Ca", 0.0, 2.84, 0.03], ["Ca", 0.0, -2.85, 0.03], ["Ca", -0.01, 0.0, 2.86], ["F", 1.37, 1.37, -4.05], ["F", 1.37, -1.37, -4.05]], "0, not settled": [["F", 1.41, 1.41, -1.39], ["F", 1.41, -1.42, -1.39], ["F", -1.42, 1.41, -1.39], ["F", -1.42, -1.42, -1.4], ["F", 1.41, 1.41, 1.44], ["F", 1.42, -1.42, 1.44], ["F", -1.43, 1.41, 1.44], ["F", -1.43, -1.42, 1.44], ["Ca", 0.0, 0.0, -2.78], ["Ca", 2.79, 0.0, 0.03], ["Ca", 0.0, 2.79, 0.03], ["Ca", -2.79, 0.0, 0.02], ["Ca", 0.0, -2.8, 0.03], ["Ca", -0.01, 0.0, 2.81], ["F", 1.35, 1.36, -4.08], ["F", 1.35, -1.37, -4.08]], "-1, not settled": [["F", -1.47, 1.47, 1.49], ["F", -1.48, 1.47, -1.48], ["F", 1.48, 1.47, -1.49], ["F", 1.49, 1.47, 1.47], ["F", -1.48, -1.49, -1.48], ["F", -1.47, -1.5, 1.49], ["F", 1.5, -1.49, 1.48], ["F", 1.49, -1.49, -1.49], ["Ca", -2.71, -0.01, 0.0], ["Ca", 0.0, -0.01, -2.71], ["Ca", 0.01, -0.01, 2.71], ["Ca", 2.71, -0.01, 0.0], ["Ca", 0.01, 2.72, 0.0], ["Ca", 0.01, -2.73, 0.0], ["F", -1.36, 4.09, 1.35], ["F", -1.34, 4.1, -1.37]]}}}, "notes": {"on all the methods": ["Charges from +3 to −1 were calculated, in a supercell of 60 atoms whose images lie 10.2 Å apart. There, at one mean-value k-point, away from Γ, VASP relaxed seven defect structures with PBEsol, and then, with r²SCAN, the best at each charge that the defect held. A relaxation stops, often at its first step in the second functional, once it is predicted to gain under 4 meV more in the first or 8 meV in the second (16 after its first step), and that gain is counted. One that runs out of steps may have up to 50 meV left. The size correction (after Kumagai and Oba) uses a static permittivity of 7.2.", "Only its likeliest places were calculated, so a lower one may have been missed.", "A guest that takes a host atom's site, and leaves that atom between the others, can count as this defect too, but the search often misses such forms. The values aren't compared with those of the two as separate defects, which may cost less.", "Only the nearest neighbours are listed, so longer bonds may be left out.", "Every value leaves out spin–orbit coupling, which in r²SCAN hardly changes the host's gap.", "The host was relaxed with its symmetry kept. On a coarser k-mesh that both codes took, VASP's gap with the supercell's PAW files differs from our DFT code's in HSE06 by −0.006 eV (−0.1%), and in DD-RSH-CAM by −0.030 eV (−0.2%).", "DD-RSH-CAM's share of exact exchange comes from the electronic permittivity in r²SCAN, and wasn't made self-consistent. Fitted to the screening in the random-phase approximation on r²SCAN's bands, its inverse range is 1.51 Å⁻¹.", "The search can miss a lower structure. In the quickest 59 settled defects of a random sample, twelve further random starting structures at each charge that they held lowered the least energy at some Fermi level by over 0.1 eV in 8, in r²SCAN's first supercell, and by up to 1.3 eV (26% of that gap). This record's search had no such random structures.", "To scale any error here, 0.1 eV is 1.1% of this crystal's gap in HSE06. The tests and other runs of ours that the methods' notes cite mostly used earlier builds of the programs."], "on r²SCAN": ["The band edges are HSE06's, by our DFT code, 9.4 eV apart, with the top placed by VASP. Aligned by the mean electrostatic potential, HSE06's valence-band top lies 1.04 eV below r²SCAN's, and its conduction-band bottom 0.37 eV above r²SCAN's, whose gap is 8.04 eV with the supercell's settings. Unless it is said below, a deep level stays put while those edges move, so its depth changes by that edge's shift.", "The defect's levels aren't settled, since at a charge of +3 a run didn't finish or didn't settle.", "The study goes on without counting those runs of the defect, so none of the numbers below is settled. That leaves no calculated state at a charge of +3, though one there may be stable. It may lie far lower, so any formation energy below may be far too high, and any charge beyond those that were calculated is a guess. As the Fermi level rises through the gap, the defect's charge goes from +2 to +1, then 0, then −1. (+2/+1) lies 2.91 eV above the valence-band top and 6.54 eV below the conduction-band bottom. (+1/0) lies 7.31 eV above the valence-band top and 2.14 eV below the conduction-band bottom. (0/−1) lies 7.51 eV above the valence-band top and 1.93 eV below the conduction-band bottom.", "At a charge of +1, it has 8 F at 2.28 to 2.32 Å. At a charge of 0, with one unpaired electron and 52% of the atoms' spin on one Cu, it has 8 F at 2.43 to 2.48 Å and 6 Ca at 2.78 to 2.81 Å. At a charge of +2, with one unpaired electron and 73% of the atoms' spin on one Cu, it has 8 F at 1.98 to 2.39 Å. At a charge of −1, it has 8 F at 2.57 Å and 6 Ca at 2.71 Å.", "Formation energy, not settled: 2.93 eV with the Fermi level in mid-gap (−4.70 eV at the valence-band top and 3.58 eV at the conduction-band bottom), under the conditions of growth that favour the defect most, with a chemical potential, counted from the element at 0 K, of 0.00 eV for Cu, in equilibrium with elemental Cu. Where the energy is below zero, the defect would form until it had moved the Fermi level.", "At a charge of +2 the defect can capture an electron from the conduction-band bottom, which frees 6.54 eV. Its luminescence isn't settled, since its levels aren't, so these numbers are only for information. The atoms then move, by 3.8 amu^½ Å in mass-weighted distance, and give 2.12 eV to phonons, so the emission peaks at 4.41 eV. Of that relaxation, 0.64 eV is the correction for the cell's size, mostly for the ions' polarisation beyond it. The motion and its forces are only those within the cell. By the forces that set off that motion, the phonons' mean energy is 48 meV, and so the Huang–Rhys factor is 44. That makes the band 0.75 eV wide at half its height in the cold, and 0.88 eV at 300 K. The two states' parabolas cross 2.3 eV up, which is the classical barrier to capture without light. Any error in HSE06's gap passes into these energies.", "At a charge of +3 at least one starting structure didn't settle, or moved atoms too far out for this cell, and is left out. Where Cu has a partly filled d or f shell, its levels are less sure, since r²SCAN misplaces such a shell.", "The chemical potentials rest on energies at 0 K in r²SCAN, by our DFT code, of the elements, the host and any competing phases, each relaxed within its symmetry and searched for lower magnetic states in small cells. Those phases were picked from lists of known and predicted crystals by earlier calculations and learned potentials' estimates, so one may have been missed. Unmeasured cells that seem to be only the host with a little of the guest weren't counted."], "on HSE06": ["The defect's levels aren't settled, since at a charge of +3 a run didn't finish or didn't settle. The study goes on without counting those runs of the defect, so none of the numbers below is settled. That leaves no calculated state at a charge of +3, though one there may be stable. It may lie far lower, so any formation energy below may be far too high, and any charge beyond those that were calculated is a guess.", "Our DFT code then relaxed the perfect cell and four of the defect's structures in HSE06, on the same lattice. The perfect cell's atoms hardly moved. The valence-band top is the perfect cell's highest level, moved by HSE06's step from its k-point to the true top, and the gap of 9.4 eV is HSE06's by our DFT code.", "At each structure's end our DFT code searched for a lower electronic state, with the net spin free. The atoms were held in that search, so it can miss a state that is lower only once they have moved. For the states that count it found none more than 0.03 eV lower.", "As the Fermi level rises through the gap, the defect's charge goes from +2 to +1, then 0, then −1. (+2/+1) lies 3.14 eV above the valence-band top and 6.31 eV below the conduction-band bottom. (+1/0) lies 7.54 eV above the valence-band top and 1.91 eV below the conduction-band bottom. (0/−1) lies 7.67 eV above the valence-band top and 1.77 eV below the conduction-band bottom.", "Counting from the valence-band top, the study from r²SCAN's energies, in the same gap, has (+2/+1) at 2.91 eV; (+1/0) at 7.31 eV; (0/−1) at 7.51 eV.", "At a charge of +1, it has 8 F at 2.29 to 2.31 Å. At a charge of +2, with one unpaired electron and 80% of the atoms' spin on one Cu, it has 8 F at 1.97 to 2.39 Å. At a charge of 0, with one unpaired electron and 42% of the atoms' spin on one Cu, it has 8 F at 2.43 to 2.48 Å and 6 Ca at 2.78 to 2.81 Å. At a charge of −1, it has 8 F at 2.57 Å and 6 Ca at 2.71 Å.", "The defect's own relaxation in HSE06 gained 0.02 eV at +2, 0.02 eV at +1, 0.00 eV at 0 and 0.00 eV at −1.", "At a charge of +2 the defect can capture an electron from the conduction-band bottom, which frees 6.31 eV. Its luminescence isn't settled, since its levels aren't, so these numbers are only for information. The atoms then move, by 3.9 amu^½ Å in mass-weighted distance, and give 2.24 eV to phonons, so the emission peaks at 4.06 eV. Of that relaxation, 0.67 eV is the correction for the cell's size, mostly for the ions' polarisation beyond it. The motion and its forces are only those within the cell. By the forces that set off that motion, the phonons' mean energy is 49 meV, and so the Huang–Rhys factor is 46. That makes the band 0.78 eV wide at half its height in the cold, and 0.91 eV at 300 K. The two states' parabolas cross 1.8 eV up, which is the classical barrier to capture without light. Any error in HSE06's gap passes into these energies.", "At a charge of +3 at least one starting structure didn't settle, or moved atoms too far out for this cell, and is left out. Where Cu has a partly filled d or f shell, its levels are less sure, since its starting structures and spins come from semilocal functionals, and a hybrid too can misplace such a shell."], "on DD-RSH-CAM": ["The defect's levels aren't settled, since at a charge of +3 a run didn't finish or didn't settle. The study goes on without counting those runs of the defect, so none of the numbers below is settled. That leaves no calculated state at a charge of +3, though one there may be stable. It may lie far lower, so any formation energy below may be far too high, and any charge beyond those that were calculated is a guess.", "Our DFT code then relaxed the perfect cell and four of the defect's structures in DD-RSH-CAM, on the same lattice. The perfect cell's atoms hardly moved. The valence-band top is the perfect cell's highest level, moved by DD-RSH-CAM's step from its k-point to the true top, and the gap of 13.3 eV is DD-RSH-CAM's by our DFT code. DD-RSH-CAM's share of exact exchange falls from 100% at short range to 46% at long range, which is the inverse of the crystal's electronic permittivity, and is half way between at 0.3 Å.", "At each structure's end our DFT code searched for a lower electronic state, with the net spin free. The atoms were held in that search, so it can miss a state that is lower only once they have moved. For the states that count it found none more than 0.03 eV lower.", "As the Fermi level rises through the gap, the defect's charge goes from +2 to +1, then 0, then −1. (+2/+1) lies 7.12 eV above the valence-band top and 6.22 eV below the conduction-band bottom. (+1/0) lies 10.89 eV above the valence-band top and 2.45 eV below the conduction-band bottom. (0/−1) lies 10.98 eV above the valence-band top and 2.36 eV below the conduction-band bottom.", "Counting from the valence-band top, the study from r²SCAN's energies, in HSE06's gap of 9.4 eV, has (+2/+1) at 2.91 eV; (+1/0) at 7.31 eV; (0/−1) at 7.51 eV. That puts (+2/+1) 6.54 eV, (+1/0) 2.14 eV and (0/−1) 1.93 eV below HSE06's conduction-band bottom.", "At a charge of +1, it has 8 F at 2.27 to 2.30 Å. At a charge of +2, with one unpaired electron and 89% of the atoms' spin on one Cu, it has 8 F at 1.95 to 2.38 Å. At a charge of 0, with one unpaired electron and 44% of the atoms' spin on one Cu, it has 8 F at 2.44 to 2.48 Å and 6 Ca at 2.80 Å. At a charge of −1, it has 8 F at 2.59 Å and 6 Ca at 2.73 Å.", "The defect's own relaxation in DD-RSH-CAM gained 0.07 eV at +2, 0.03 eV at +1, 0.01 eV at 0 and 0.02 eV at −1.", "At a charge of +1 the defect can capture a hole from the valence-band top, which frees 7.12 eV. Its luminescence isn't settled, since its levels aren't, so these numbers are only for information. The atoms then move, by 4.1 amu^½ Å in mass-weighted distance, and give 2.47 eV to phonons, so the emission peaks at 4.66 eV. Of that relaxation, 0.79 eV is the correction for the cell's size, mostly for the ions' polarisation beyond it. The motion and its forces are only those within the cell. By the forces that set off that motion, the phonons' mean energy is 45 meV, and so the Huang–Rhys factor is 55. That makes the band 0.79 eV wide at half its height in the cold, and 0.94 eV at 300 K. The two states' parabolas cross 2.2 eV up, which is the classical barrier to capture without light. Any error in DD-RSH-CAM's gap passes into these energies.", "At a charge of +3 at least one starting structure didn't settle, or moved atoms too far out for this cell, and is left out. Where Cu has a partly filled d or f shell, its levels are less sure, since its starting structures and spins come from semilocal functionals, and a hybrid too can misplace such a shell."]}, "run_times": ["HSE06 single point, with a search for lower states, in our DFT code, 2 runs (60 to 61 atoms): 122 to 194 s each on 8 vCPUs (AMD EPYC, Intel Xeon).", "HSE06 relaxation, with a search for lower states, in our DFT code, 5 runs (60 to 61 atoms): 82 to 1,106 s each on 8 vCPUs (AMD EPYC, Intel Xeon).", "HSE06 band edges of the host in our DFT code (3 atoms): 7 s on 16 vCPUs (AMD EPYC).", "DD-RSH-CAM single point, with a search for lower states, in our DFT code, 2 runs (60 to 61 atoms): 270 to 2,059 s each on 8 vCPUs (AMD EPYC).", "DD-RSH-CAM relaxation, with a search for lower states, in our DFT code, 5 runs (60 to 61 atoms): 139 to 1,698 s each on 8 vCPUs (AMD EPYC, Intel Xeon).", "DD-RSH-CAM band edges of the host in our DFT code (3 atoms): 8 s on 16 vCPUs (AMD EPYC)."]}